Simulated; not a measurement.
{"material": "amorphous Al₆₉Ge₁₄Si₉B₈ oxide", "nominal_atomic_percent": {"Al": 26.39, "B": 3.06, "Ge": 5.35, "O": 61.76, "Si": 3.44}, "how_its_cells_were_made": "The learned potential PET-MAD-S 1.6 cooled 6 melts of about 102 atoms (starting temperature 3300 to 3700 K) at 90 to 100 K/ps, with its pressure corrected to DFT's, to 45% of their starting temperature, and then to 300 K in a few ps. VASP, in r²SCAN+rVV10 without spin, then relaxed each glass's atoms and volume at 0 K. Springs kept the hot anions from pairing. So fast a quench leaves more disorder than a real glass has, and the composition may really crystallise or unmix.", "cell": "Number 2 of 6. One cell's values scatter about the glass's.", "atoms_in_the_cell": {"Al": 27, "B": 3, "Ge": 6, "O": 63, "Si": 3}, "structure": {"method": "A learned potential's quench, last relaxed in r²SCAN+rVV10 by our DFT code.", "cubic_cell_side_angstrom": 10.322, "positions_angstrom": {"Al": [[7.4, 3.18, 5.39], [5.91, 5.71, 5.72], [8.84, 7.74, 9.51], [8.08, 9.16, 2.53], [5.73, 7.35, 8.58], [2.55, 5.04, 4.44], [9.52, 3.21, 9.56], [6.4, 6.45, 2.99], [2.83, 3.9, 7.2], [5.5, 2.56, 7.24], [0.53, 0.82, 3.17], [6.63, 8.36, 5.88], [3.31, 6.86, 6.95], [8.75, 6.99, 4.77], [6.62, 2.69, 0.14], [7.99, 1.71, 2.74], [4.02, 8.1, 4.1], [5.36, 3.46, 3.15], [9.97, 3.9, 3.67], [5.67, 0.18, 3.82], [5.18, 8.73, 1.17], [4.5, 9.89, 6.79], [7.04, 5.43, 0.07], [4.09, 0.51, 9.31], [3.88, 6.53, 0.64], [2.0, 9.64, 5.32], [7.17, 0.02, 0.02]], "B": [[4.7, 4.3, 9.26], [2.12, 1.67, 0.85], [9.96, 6.75, 7.02]], "Ge": [[1.85, 7.69, 2.59], [9.76, 9.38, 6.24], [10.25, 0.02, 0.33], [0.0, 3.92, 6.49], [9.36, 6.14, 2.04], [3.33, 2.06, 4.72]], "O": [[9.96, 1.62, 10.1], [0.95, 4.38, 4.77], [7.33, 1.32, 9.04], [2.89, 6.6, 3.66], [0.55, 4.25, 9.81], [1.14, 9.36, 6.95], [0.98, 9.28, 9.67], [9.97, 5.43, 7.32], [0.18, 7.37, 2.85], [5.32, 10.3, 0.1], [2.91, 1.42, 10.13], [4.85, 1.72, 3.79], [4.83, 9.28, 2.89], [5.89, 5.04, 3.96], [7.09, 2.85, 3.71], [5.67, 9.82, 5.4], [9.59, 6.82, 0.45], [5.12, 6.95, 1.91], [7.93, 3.91, 10.1], [3.94, 2.87, 6.3], [9.66, 2.2, 3.04], [1.94, 2.92, 1.36], [2.36, 9.0, 3.69], [3.27, 0.48, 5.68], [7.45, 6.59, 5.95], [2.85, 5.37, 6.16], [10.25, 7.26, 5.75], [9.61, 9.98, 2.06], [3.4, 8.32, 5.89], [1.33, 3.07, 7.13], [0.2, 4.67, 2.02], [2.18, 7.28, 8.2], [5.65, 3.37, 1.43], [5.95, 8.73, 7.52], [7.39, 0.2, 3.43], [8.74, 9.49, 9.88], [9.02, 5.48, 3.76], [7.45, 1.43, 1.12], [2.81, 7.97, 1.2], [8.31, 8.83, 5.44], [0.29, 10.09, 4.78], [2.57, 5.41, 0.93], [7.84, 7.61, 3.31], [4.99, 6.35, 7.26], [4.91, 1.0, 7.82], [3.49, 4.38, 8.71], [5.54, 3.22, 8.99], [9.12, 3.41, 5.31], [1.37, 0.64, 1.49], [3.59, 3.76, 3.86], [6.24, 4.07, 6.36], [7.1, 1.82, 6.52], [9.17, 0.31, 7.29], [9.56, 7.73, 7.9], [5.52, 7.32, 4.69], [9.1, 2.91, 7.84], [7.55, 5.74, 1.71], [6.99, 8.93, 1.19], [3.28, 9.61, 8.29], [5.23, 5.32, 10.03], [4.7, 7.79, 9.92], [1.81, 1.72, 3.98], [7.29, 6.83, 9.29]], "Si": [[8.22, 1.51, 7.69], [1.4, 4.34, 0.84], [1.84, 8.85, 8.4]]}}, "density": {"method": "The volume that VASP's r²SCAN+rVV10 gave after the learned potential's quench.", "known_error": "It was 4% from the measured density (root mean square) in 45 oxide glasses and dense films.", "g_per_cm3": 3.46}, "thermal_conductivity": {"method": "Calculated by the harmonic theory of Allen and Feldman, in r²SCAN+rVV10 without spin, by our plane-wave PAW DFT code. That relaxed the cell's atoms again at its volume, to 0.003 eV/Å, and found its force constants by perturbation theory, at 500 eV and Γ. They were interpolated to 4×4×4 wavevectors, with the long-ranged forces of the Born charges. A mode's diffusivity sums its couplings to the others by the heat flux, and we gave that sum's delta function a Gaussian's standard deviation of 1.5 meV, which is four spacings of the lower half of the modes. The modes have Bose–Einstein statistics, and the structure is frozen at every temperature. Anharmonicity, the long free paths of sound waves, any electrons' heat and a film's interfaces are left out.", "known_error": "It usually reads low, and it failed its check on films. For about 55 bulk oxide glasses at room temperature, it gave a median 0.8 of the measured value, and 0.65 to 1.1 for eight in ten. About a quarter of those were measured as diffusivities, which we multiplied by our own heat capacities. For 19 oxide and nitride films the median was 0.8 too, but that range was 0.5 to 1.6, and it predicted the changes between one laboratory's films no better than assuming none. In–Zn and In–Ga–Zn oxides read 0.45 to 0.75, and no oxide of Hf or Zr could be checked. Other temperatures are nearly unchecked, and the cold values can be much lower still, as Si₃N₄'s was at 100 K.", "at_300_k_w_per_m_k": 1.27, "along_x_y_and_z_at_300_k_w_per_m_k": [1.32, 1.24, 1.24], "by_temperature_w_per_m_k": {"100 K": 0.518, "150 K": 0.796, "200 K": 1.0, "250 K": 1.16, "300 K": 1.27, "400 K": 1.41, "500 K": 1.49, "600 K": 1.55}}, "dielectric_response": {"method": "Perturbation theory in r²SCAN+rVV10 by our DFT code, on a shifted 2×2×2 mesh, with the ions' part from the harmonic modes at Γ. One soft mode can dominate that part in a cell.", "known_error": "These weren't themselves checked against measurements. In 356 oxide cells both constants were a median 2% above those of a method in VASP, whose static constant erred by about 25% against measured oxides. That one was 1.6 to 1.8 times too high for five of nine films with much La or Zr, and only 0.4 to 0.6 of the four highest measured constants, those of Nb₂O₅, SrTa₂O₆, LaLuO₃ and a bismuth borate.", "electronic_dielectric_constant": 2.88, "static_dielectric_constant": 8.44, "mean_born_charges_e": {"Al": 2.83, "B": 2.27, "Ge": 3.58, "O": -1.82, "Si": 3.38}}, "run_times": ["r²SCAN+rVV10 relaxation, perturbation theory with a field and Allen–Feldman sums in our DFT code (102 atoms): 346 s on 16 vCPUs (AMD EPYC)."]}